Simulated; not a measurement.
{"material": "amorphous Al₀.₈La₀.₂O₁.₅ on 4H-SiC", "family": "amorphous insulators on GaN and silicon carbide", "design": {"channel": "4H-SiC", "host": "Al", "guest": "La", "share": 0.2, "nitrogen": 0}, "what": "one periodic stack of amorphous Al₀.₈La₀.₂O₁.₅ and 4H-SiC(0001), with two interfaces", "formula": "Al35La9C120H24O78Si120", "method": "Quenched from the melt with the learned potential PET-MAD, and partly relaxed in r²SCAN with the channel's inner planes held. The barriers use this stack's line-up, HSE06 edges for the channel, and dielectric-dependent PBE0 edges for the vibrating glass. The channel is two mirrored halves, whose backs are capped with hydrogen and face each other across a gap.", "check_against_measurements": {"summary": "Barriers for holes were compared with 18 photoemission values from three groups, mostly of simple oxides on GaN. A change of insulator within one group's values was 0.63 eV off, against 1.03 eV for predicting no change, but among the metal oxides alone it was hardly better than predicting no change. Barriers for electrons failed the same check (1.6 eV off, no better than no change), and oxynitrides, the interface's own dipole and the other properties are unchecked.", "properties": {"barrier for holes": {"bar": "missed, with an error in a change of 0.63 eV, where 0.5 was allowed and predicting no change gives 1.03", "least_change_taken_as_resolved": "0.65 eV"}}, "failed": {"barrier for electrons": "an error in a change of 1.63 eV, against a bar of 0.50 and 1.60 for predicting no change"}}, "known_limit": "Against 12 measured cases on GaN and SiC, ten of this method's conduction edges were within about 0.8 eV, as often high as low. MgO's was about 3 eV too low, and that of an oxide of Al and Ti 1.5 eV too high. So a change in the barrier for electrons between insulators was no better than predicting none.", "caveats": ["By our own rule, a cell is partly crystallised if its cations' strongest Bragg peak is over half a perfect crystal's. Glassy ones have 0.15 to 0.4 of it, and some lie between.", "The hybrid's gaps of these glasses can miss those of real films by about 2 eV either way. Silica's is 9.9 eV against a measured 8.9 (Afanas'ev and Stesmans, 2000), and MgO's barriers on GaN are 2.3 eV for holes and 0.1 for electrons, against a measured 1.2 and 2.8 (Supardan and colleagues, 2019)."], "against_photoemission": "This very pair wasn't compared. In the check's Al₂O₃ on 4H-SiC, the insulator's conduction edge over the channel's valence edge is 0.82 eV below one group's measured value, and the barrier for holes is 0.71 eV above one group's measured value. This design may miss by another amount.", "quench_ps": 13.8, "partly_crystallised": false, "strongest_bragg_peak_of_the_cations": 0.197, "barriers_ev": {"electrons": 0.902, "holes": 2.685}, "r2scan_gap_at_one_k_point_ev": 2.923, "largest_force_left_ev_angstrom": 0.037, "structure_from_learned_potential": {"lattice_angstrom": [[9.228, 5.328, 0.0], [-9.228, 5.328, 0.0], [0.0, 0.0, 45.267]], "sites_fractional": [["Si", 0.9981, 0.4956, 0.6044], ["Si", 0.1674, 0.8325, 0.6061], ["Si", 0.0055, 0.0059, 0.6076], ["Si", 0.168, 0.3338, 0.6037], ["Si", 0.3345, 0.6725, 0.6039], ["Si", 0.3359, 0.1692, 0.604], ["Si", 0.5, 0.5052, 0.6045], ["Si", 0.6702, 0.8445, 0.6089], ["Si", 0.5013, 0.0035, 0.6048], ["Si", 0.6671, 0.3363, 0.605], ["Si", 0.8423, 0.6708, 0.6071], ["Si", 0.8324, 0.1687, 0.6069], ["C", 0.1645, 0.666, 0.5913], ["C", 0.3329, 0.9992, 0.5916], ["C", 0.1694, 0.1687, 0.5909], ["C", 0.334, 0.5044, 0.5905], ["C", 0.5027, 0.8377, 0.5917], ["C", 0.5022, 0.3385, 0.5912], ["C", 0.6722, 0.6735, 0.5944], ["C", 0.8369, 0.0045, 0.5931], ["C", 0.6674, 0.1695, 0.5914], ["C", 0.8342, 0.5018, 0.5915], ["C", 0.0036, 0.8372, 0.5927], ["C", 0.9992, 0.3316, 0.5915], ["Si", 0.1659, 0.6665, 0.5496], ["Si", 0.3327, 0.9992, 0.5497], ["Si", 0.1666, 0.1665, 0.5496], ["Si", 0.3334, 0.5007, 0.5492], ["Si", 0.5011, 0.8343, 0.5499], ["Si", 0.5005, 0.3344, 0.5495], ["Si", 0.6683, 0.6687, 0.5509], ["Si", 0.8338, 0.0007, 0.5508], ["Si", 0.6669, 0.1669, 0.5498], ["Si", 0.8332, 0.5004, 0.5498], ["Si", 0.0005, 0.8341, 0.5504], ["Si", 0.9993, 0.3324, 0.5497], ["C", 0.1667, 0.5, 0.536], ["C", 0.3333, 0.8333, 0.536], ["C", 0.1667, 1.0, 0.536], ["C", 0.3333, 0.3333, 0.536], ["C", 0.5, 0.6667, 0.536], ["C", 0.5, 0.1667, 0.536], ["C", 0.6667, 0.5, 0.536], ["C", 0.8333, 0.8333, 0.536], ["C", 0.6667, 1.0, 0.536], ["C", 0.8333, 0.3333, 0.536], ["C", 0.0, 0.6667, 0.536], ["C", 0.0, 0.1667, 0.536], ["Si", 0.1667, 0.5, 0.4941], ["Si", 0.3333, 0.8333, 0.4941], ["Si", 0.1667, 1.0, 0.4941], ["Si", 0.3333, 0.3333, 0.4941], ["Si", 0.5, 0.6667, 0.4941], ["Si", 0.5, 0.1667, 0.4941], ["Si", 0.6667, 0.5, 0.4941], ["Si", 0.8333, 0.8333, 0.4941], ["Si", 0.6667, 1.0, 0.4941], ["Si", 0.8333, 0.3333, 0.4941], ["Si", 0.0, 0.6667, 0.4941], ["Si", 0.0, 0.1667, 0.4941], ["C", 0.1667, 0.6667, 0.4802], ["C", 0.3333, 0.0, 0.4802], ["C", 0.1667, 0.1667, 0.4802], ["C", 0.3333, 0.5, 0.4802], ["C", 0.5, 0.8333, 0.4802], ["C", 0.5, 0.3333, 0.4802], ["C", 0.6667, 0.6667, 0.4802], ["C", 0.8333, 0.0, 0.4802], ["C", 0.6667, 0.1667, 0.4802], ["C", 0.8333, 0.5, 0.4802], ["C", 0.0, 0.8333, 0.4802], ["C", 0.0, 0.3333, 0.4802], ["Si", 0.1667, 0.6667, 0.4385], ["Si", 0.3333, 0.0, 0.4385], ["Si", 0.1667, 0.1667, 0.4385], ["Si", 0.3333, 0.5, 0.4385], ["Si", 0.5, 0.8333, 0.4385], ["Si", 0.5, 0.3333, 0.4385], ["Si", 0.6667, 0.6667, 0.4385], ["Si", 0.8333, 0.0, 0.4385], ["Si", 0.6667, 0.1667, 0.4385], ["Si", 0.8333, 0.5, 0.4385], ["Si", 0.0, 0.8333, 0.4385], ["Si", 0.0, 0.3333, 0.4385], ["C", 1.0, 0.5, 0.4247], ["C", 0.1667, 0.8333, 0.4247], ["C", 0.0, 0.0, 0.4247], ["C", 0.1667, 0.3333, 0.4247], ["C", 0.3333, 0.6667, 0.4247], ["C", 0.3333, 0.1667, 0.4247], ["C", 0.5, 0.5, 0.4247], ["C", 0.6667, 0.8333, 0.4247], ["C", 0.5, 1.0, 0.4247], ["C", 0.6667, 0.3333, 0.4247], ["C", 0.8333, 0.6667, 0.4247], ["C", 0.8333, 0.1667, 0.4247], ["Si", 1.0, 0.5, 0.3829], ["Si", 0.1667, 0.8333, 0.3829], ["Si", 0.0, 0.0, 0.3829], ["Si", 0.1667, 0.3333, 0.3829], ["Si", 0.3333, 0.6667, 0.3829], ["Si", 0.3333, 0.1667, 0.3829], ["Si", 0.5, 0.5, 0.3829], ["Si", 0.6667, 0.8333, 0.3829], ["Si", 0.5, 1.0, 0.3829], ["Si", 0.6667, 0.3333, 0.3829], ["Si", 0.8333, 0.6667, 0.3829], ["Si", 0.8333, 0.1667, 0.3829], ["C", 0.1667, 0.6667, 0.369], ["C", 0.3333, 0.0, 0.369], ["C", 0.1667, 0.1667, 0.369], ["C", 0.3333, 0.5, 0.369], ["C", 0.5, 0.8333, 0.369], ["C", 0.5, 0.3333, 0.369], ["C", 0.6667, 0.6667, 0.369], ["C", 0.8333, 0.0, 0.369], ["C", 0.6667, 0.1667, 0.369], ["C", 0.8333, 0.5, 0.369], ["C", 0.0, 0.8333, 0.369], ["C", 0.0, 0.3333, 0.369], ["H", 0.1667, 0.6667, 0.3453], ["H", 0.3333, 0.0, 0.3453], ["H", 0.1667, 0.1667, 0.3453], ["H", 0.3333, 0.5, 0.3453], ["H", 0.5, 0.8333, 0.3453], ["H", 0.5, 0.3333, 0.3453], ["H", 0.6667, 0.6667, 0.3453], ["H", 0.8333, 0.0, 0.3453], ["H", 0.6667, 0.1667, 0.3453], ["H", 0.8333, 0.5, 0.3453], ["H", 0.0, 0.8333, 0.3453], ["H", 0.0, 0.3333, 0.3453], ["Si", 0.0003, 0.5019, 0.0001], ["Si", 0.1659, 0.8365, 0.9996], ["Si", 0.9986, 0.0024, 0.0006], ["Si", 0.1649, 0.3347, 0.9994], ["Si", 0.3379, 0.6777, 0.9988], ["Si", 0.3289, 0.1661, 0.9985], ["Si", 0.4972, 0.5019, 0.9989], ["Si", 0.6657, 0.8355, 0.0001], ["Si", 0.5038, 0.007, 0.0016], ["Si", 0.6666, 0.3366, 0.0014], ["Si", 0.8307, 0.6655, 0.0013], ["Si", 0.8382, 0.1765, 0.0005], ["C", 0.1669, 0.6698, 0.0128], ["C", 0.3335, 0.0019, 0.0136], ["C", 0.1662, 0.1692, 0.0141], ["C", 0.3325, 0.5049, 0.0124], ["C", 0.5032, 0.839, 0.0144], ["C", 0.4973, 0.3343, 0.0127], ["C", 0.6656, 0.6693, 0.0139], ["C", 0.8316, 0.0041, 0.0128], ["C", 0.6696, 0.1721, 0.0147], ["C", 0.8342, 0.5018, 0.0145], ["C", 0.9983, 0.8335, 0.014], ["C", 0.0019, 0.3382, 0.0146], ["Si", 0.1668, 0.6671, 0.0552], ["Si", 0.333, 0.0003, 0.0555], ["Si", 0.167, 0.1674, 0.0555], ["Si", 0.3331, 0.5008, 0.0548], ["Si", 0.5006, 0.8339, 0.0559], ["Si", 0.4988, 0.3332, 0.0551], ["Si", 0.6663, 0.6672, 0.0557], ["Si", 0.8329, 0.0007, 0.0554], ["Si", 0.6673, 0.1676, 0.0562], ["Si", 0.8337, 0.5003, 0.0561], ["Si", 1.0, 0.8333, 0.0557], ["Si", 0.0005, 0.3342, 0.0559], ["C", 0.1667, 0.5, 0.0694], ["C", 0.3333, 0.8333, 0.0694], ["C", 0.1667, 1.0, 0.0694], ["C", 0.3333, 0.3333, 0.0694], ["C", 0.5, 0.6667, 0.0694], ["C", 0.5, 0.1667, 0.0694], ["C", 0.6667, 0.5, 0.0694], ["C", 0.8333, 0.8333, 0.0694], ["C", 0.6667, 1.0, 0.0694], ["C", 0.8333, 0.3333, 0.0694], ["C", 0.0, 0.6667, 0.0694], ["C", 0.0, 0.1667, 0.0694], ["Si", 0.1667, 0.5, 0.1112], ["Si", 0.3333, 0.8333, 0.1112], ["Si", 0.1667, 1.0, 0.1112], ["Si", 0.3333, 0.3333, 0.1112], ["Si", 0.5, 0.6667, 0.1112], ["Si", 0.5, 0.1667, 0.1112], ["Si", 0.6667, 0.5, 0.1112], ["Si", 0.8333, 0.8333, 0.1112], ["Si", 0.6667, 1.0, 0.1112], ["Si", 0.8333, 0.3333, 0.1112], ["Si", 0.0, 0.6667, 0.1112], ["Si", 0.0, 0.1667, 0.1112], ["C", 0.1667, 0.6667, 0.1252], ["C", 0.3333, 0.0, 0.1252], ["C", 0.1667, 0.1667, 0.1252], ["C", 0.3333, 0.5, 0.1252], ["C", 0.5, 0.8333, 0.1252], ["C", 0.5, 0.3333, 0.1252], ["C", 0.6667, 0.6667, 0.1252], ["C", 0.8333, 0.0, 0.1252], ["C", 0.6667, 0.1667, 0.1252], ["C", 0.8333, 0.5, 0.1252], ["C", 0.0, 0.8333, 0.1252], ["C", 0.0, 0.3333, 0.1252], ["Si", 0.1667, 0.6667, 0.1669], ["Si", 0.3333, 0.0, 0.1669], ["Si", 0.1667, 0.1667, 0.1669], ["Si", 0.3333, 0.5, 0.1669], ["Si", 0.5, 0.8333, 0.1669], ["Si", 0.5, 0.3333, 0.1669], ["Si", 0.6667, 0.6667, 0.1669], ["Si", 0.8333, 0.0, 0.1669], ["Si", 0.6667, 0.1667, 0.1669], ["Si", 0.8333, 0.5, 0.1669], ["Si", 0.0, 0.8333, 0.1669], ["Si", 0.0, 0.3333, 0.1669], ["C", 1.0, 0.5, 0.1807], ["C", 0.1667, 0.8333, 0.1807], ["C", 0.0, 0.0, 0.1807], ["C", 0.1667, 0.3333, 0.1807], ["C", 0.3333, 0.6667, 0.1807], ["C", 0.3333, 0.1667, 0.1807], ["C", 0.5, 0.5, 0.1807], ["C", 0.6667, 0.8333, 0.1807], ["C", 0.5, 1.0, 0.1807], ["C", 0.6667, 0.3333, 0.1807], ["C", 0.8333, 0.6667, 0.1807], ["C", 0.8333, 0.1667, 0.1807], ["Si", 1.0, 0.5, 0.2225], ["Si", 0.1667, 0.8333, 0.2225], ["Si", 0.0, 0.0, 0.2225], ["Si", 0.1667, 0.3333, 0.2225], ["Si", 0.3333, 0.6667, 0.2225], ["Si", 0.3333, 0.1667, 0.2225], ["Si", 0.5, 0.5, 0.2225], ["Si", 0.6667, 0.8333, 0.2225], ["Si", 0.5, 1.0, 0.2225], ["Si", 0.6667, 0.3333, 0.2225], ["Si", 0.8333, 0.6667, 0.2225], ["Si", 0.8333, 0.1667, 0.2225], ["C", 0.1667, 0.6667, 0.2364], ["C", 0.3333, 0.0, 0.2364], ["C", 0.1667, 0.1667, 0.2364], ["C", 0.3333, 0.5, 0.2364], ["C", 0.5, 0.8333, 0.2364], ["C", 0.5, 0.3333, 0.2364], ["C", 0.6667, 0.6667, 0.2364], ["C", 0.8333, 0.0, 0.2364], ["C", 0.6667, 0.1667, 0.2364], ["C", 0.8333, 0.5, 0.2364], ["C", 0.0, 0.8333, 0.2364], ["C", 0.0, 0.3333, 0.2364], ["H", 0.1667, 0.6667, 0.2601], ["H", 0.3333, 0.0, 0.2601], ["H", 0.1667, 0.1667, 0.2601], ["H", 0.3333, 0.5, 0.2601], ["H", 0.5, 0.8333, 0.2601], ["H", 0.5, 0.3333, 0.2601], ["H", 0.6667, 0.6667, 0.2601], ["H", 0.8333, 0.0, 0.2601], ["H", 0.6667, 0.1667, 0.2601], ["H", 0.8333, 0.5, 0.2601], ["H", 0.0, 0.8333, 0.2601], ["H", 0.0, 0.3333, 0.2601], ["Al", 0.2461, 0.3396, 0.8237], ["O", 0.3292, 0.9023, 0.7583], ["O", 0.3426, 0.0099, 0.6859], ["Al", 0.7401, 0.0177, 0.7727], ["Al", 0.3117, 0.9069, 0.8541], ["Al", 0.1508, 0.4996, 0.7052], ["La", 0.7139, 0.3812, 0.7856], ["O", 0.9207, 0.138, 0.7542], ["O", 0.3259, 0.4762, 0.7977], ["O", 0.7364, 0.7357, 0.709], ["La", 0.9134, 0.7568, 0.8769], ["O", 0.5084, 0.5163, 0.9632], ["O", 0.4228, 0.7945, 0.9111], ["O", 0.4989, 0.5889, 0.7529], ["La", 0.4592, 0.7859, 0.736], ["O", 0.1606, 0.8472, 0.963], ["O", 0.6853, 0.6512, 0.9105], ["La", 0.5909, 0.7075, 0.8109], ["O", 0.9729, 0.3378, 0.6978], ["O", 0.4272, 0.5725, 0.8811], ["Al", 0.7755, 0.066, 0.8904], ["Al", 0.6852, 0.6533, 0.7454], ["O", 0.027, 0.0215, 0.6429], ["Al", 0.3933, 0.2291, 0.8726], ["O", 0.0959, 0.9778, 0.9111], ["O", 0.167, 0.8069, 0.6429], ["Al", 0.6618, 0.6605, 0.9477], ["Al", 0.7754, 0.1892, 0.8275], ["O", 0.7806, 0.3381, 0.9182], ["O", 0.8049, 0.6377, 0.9647], ["Al", 0.5265, 0.8756, 0.9429], ["O", 0.6575, 0.0907, 0.7479], ["O", 0.9037, 0.8576, 0.8227], ["Al", 0.4593, 0.0062, 0.7913], ["O", 0.499, 0.0105, 0.6417], ["Al", 0.3212, 0.8399, 0.6698], ["O", 0.0502, 0.7097, 0.7946], ["O", 0.3897, 0.7924, 0.849], ["O", 0.1675, 0.6643, 0.687], ["O", 0.0119, 0.6905, 0.7356], ["O", 0.8417, 0.3646, 0.7443], ["La", 0.4777, 0.1486, 0.7264], ["Al", 0.8372, 0.4979, 0.9434], ["O", 0.7788, 0.0355, 0.7005], ["O", 0.7581, 0.652, 0.7819], ["O", 0.8221, 0.0642, 0.811], ["O", 0.6757, 0.8938, 0.8731], ["Al", 0.0725, 0.104, 0.7515], ["O", 0.1385, 0.7702, 0.8667], ["O", 0.1455, 0.3273, 0.964], ["O", 0.6125, 0.1488, 0.8112], ["O", 0.0237, 0.0181, 0.7162], ["O", 0.6822, 0.3368, 0.9649], ["Al", 0.6872, 0.1852, 0.9445], ["Al", 0.8383, 0.3281, 0.6671], ["O", 0.6623, 0.1847, 0.6854], ["Al", 0.8361, 0.2048, 0.7258], ["O", 0.0701, 0.94, 0.7697], ["O", 0.3067, 0.1441, 0.9629], ["O", 0.984, 0.4816, 0.6411], ["Al", 0.0153, 0.6409, 0.662], ["Al", 0.3234, 0.5113, 0.6539], ["La", 0.6514, 0.5308, 0.6779], ["O", 0.1374, 0.1567, 0.8079], ["O", 0.1339, 0.4493, 0.9121], ["Al", 0.7476, 0.3579, 0.8804], ["O", 0.1821, 0.3452, 0.6397], ["Al", 0.0149, 0.307, 0.9385], ["O", 0.6616, 0.3308, 0.6417], ["Al", 0.5803, 0.5438, 0.8811], ["Al", 0.8325, 0.9221, 0.7169], ["O", 0.7668, 0.203, 0.8666], ["Al", 0.0774, 0.1167, 0.8955], ["Al", 0.9362, 0.7854, 0.792], ["O", 0.4813, 0.5105, 0.6409], ["O", 0.3114, 0.9759, 0.8174], ["La", 0.186, 0.1673, 0.6775], ["O", 0.7361, 0.8627, 0.7544], ["O", 0.4834, 0.8658, 0.6886], ["O", 0.5463, 0.8928, 0.7877], ["O", 0.2598, 0.2674, 0.8909], ["O", 0.5318, 0.0239, 0.9652], ["O", 0.6514, 0.8186, 0.962], ["O", 0.8872, 0.3603, 0.8118], ["Al", 0.4899, 0.7746, 0.8778], ["O", 0.9795, 0.061, 0.8632], ["O", 0.8646, 0.5109, 0.86], ["Al", 0.2448, 0.4287, 0.8861], ["O", 0.1691, 0.3993, 0.8502], ["O", 0.4738, 0.292, 0.6888], ["O", 0.3321, 0.6707, 0.6405], ["O", 0.2364, 0.2679, 0.7483], ["O", 0.3748, 0.0621, 0.8753], ["O", 0.6616, 0.6225, 0.848], ["Al", 0.9637, 0.0404, 0.8258], ["Al", 0.4951, 0.1699, 0.6621], ["O", 0.6605, 0.0396, 0.9211], ["O", 0.5724, 0.3682, 0.8826], ["O", 0.8471, 0.2038, 0.9638], ["O", 0.3513, 0.1703, 0.6396], ["O", 0.6942, 0.4946, 0.734], ["O", 0.8675, 0.6647, 0.6432], ["O", 0.9517, 0.1611, 0.9117], ["O", 0.8183, 0.1771, 0.6432], ["O", 0.3586, 0.7223, 0.9639], ["O", 0.8662, 0.5067, 0.6865], ["Al", 0.3107, 0.4519, 0.7581], ["O", 0.9985, 0.9949, 0.9652], ["Al", 0.8722, 0.5225, 0.7258], ["Al", 0.1466, 0.9977, 0.9481], ["Al", 0.3035, 0.1335, 0.8066], ["O", 0.4356, 0.1777, 0.7786], ["O", 0.2895, 0.4718, 0.6906], ["La", 0.1741, 0.6902, 0.9237], ["La", 0.0755, 0.5664, 0.8333], ["Al", 0.6551, 0.0019, 0.6692], ["O", 0.3687, 0.2746, 0.8351], ["Al", 0.1371, 0.8092, 0.7605], ["O", 0.9899, 0.499, 0.963], ["O", 0.2274, 0.5454, 0.7416], ["O", 0.6685, 0.8722, 0.6441], ["O", 0.9386, 0.6301, 0.9167]]}, "structure_after_r2scan": {"lattice_angstrom": [[9.228, 5.328, 0.0], [-9.228, 5.328, 0.0], [0.0, 0.0, 45.267]], "sites_fractional": [["Si", 0.9968, 0.4913, 0.6041], ["Si", 0.1658, 0.8279, 0.6061], ["Si", 0.0037, 0.0017, 0.6073], ["Si", 0.1669, 0.3303, 0.6037], ["Si", 0.3335, 0.6691, 0.6037], ["Si", 0.3342, 0.1648, 0.6041], ["Si", 0.499, 0.5014, 0.6043], ["Si", 0.6688, 0.8395, 0.6083], ["Si", 0.5001, 0.999, 0.6044], ["Si", 0.6653, 0.3311, 0.605], ["Si", 0.8407, 0.6659, 0.6072], ["Si", 0.8314, 0.1642, 0.6064], ["C", 0.1636, 0.6623, 0.5912], ["C", 0.3317, 0.9955, 0.5915], ["C", 0.1683, 0.1654, 0.591], ["C", 0.3331, 0.5012, 0.5905], ["C", 0.5014, 0.8338, 0.5914], ["C", 0.5007, 0.3346, 0.5913], ["C", 0.6711, 0.6695, 0.5943], ["C", 0.8355, 0.0004, 0.5927], ["C", 0.6663, 0.1655, 0.5912], ["C", 0.8326, 0.4975, 0.5915], ["C", 0.0021, 0.8334, 0.5928], ["C", 0.9986, 0.328, 0.5913], ["Si", 0.1658, 0.6659, 0.5496], ["Si", 0.3324, 0.9985, 0.5498], ["Si", 0.1665, 0.166, 0.5497], ["Si", 0.3332, 0.5002, 0.5493], ["Si", 0.5008, 0.8337, 0.5498], ["Si", 0.5003, 0.3338, 0.5497], ["Si", 0.6683, 0.668, 0.5509], ["Si", 0.8337, 0.0001, 0.5507], ["Si", 0.6667, 0.1663, 0.5498], ["Si", 0.8328, 0.4996, 0.5499], ["Si", 0.0003, 0.8334, 0.5505], ["Si", 0.9992, 0.3318, 0.5496], ["C", 0.1667, 0.5, 0.536], ["C", 0.3333, 0.8333, 0.536], ["C", 0.1667, 1.0, 0.536], ["C", 0.3333, 0.3333, 0.536], ["C", 0.5, 0.6667, 0.536], ["C", 0.5, 0.1667, 0.536], ["C", 0.6667, 0.5, 0.536], ["C", 0.8333, 0.8333, 0.536], ["C", 0.6667, 1.0, 0.536], ["C", 0.8333, 0.3333, 0.536], ["C", 0.0, 0.6667, 0.536], ["C", 0.0, 0.1667, 0.536], ["Si", 0.1667, 0.5, 0.4941], ["Si", 0.3333, 0.8333, 0.4941], ["Si", 0.1667, 1.0, 0.4941], ["Si", 0.3333, 0.3333, 0.4941], ["Si", 0.5, 0.6667, 0.4941], ["Si", 0.5, 0.1667, 0.4941], ["Si", 0.6667, 0.5, 0.4941], ["Si", 0.8333, 0.8333, 0.4941], ["Si", 0.6667, 1.0, 0.4941], ["Si", 0.8333, 0.3333, 0.4941], ["Si", 0.0, 0.6667, 0.4941], ["Si", 0.0, 0.1667, 0.4941], ["C", 0.1667, 0.6667, 0.4802], ["C", 0.3333, 0.0, 0.4802], ["C", 0.1667, 0.1667, 0.4802], ["C", 0.3333, 0.5, 0.4802], ["C", 0.5, 0.8333, 0.4802], ["C", 0.5, 0.3333, 0.4802], ["C", 0.6667, 0.6667, 0.4802], ["C", 0.8333, 0.0, 0.4802], ["C", 0.6667, 0.1667, 0.4802], ["C", 0.8333, 0.5, 0.4802], ["C", 0.0, 0.8333, 0.4802], ["C", 0.0, 0.3333, 0.4802], ["Si", 0.1667, 0.6667, 0.4385], ["Si", 0.3333, 0.0, 0.4385], ["Si", 0.1667, 0.1667, 0.4385], ["Si", 0.3333, 0.5, 0.4385], ["Si", 0.5, 0.8333, 0.4385], ["Si", 0.5, 0.3333, 0.4385], ["Si", 0.6667, 0.6667, 0.4385], ["Si", 0.8333, 0.0, 0.4385], ["Si", 0.6667, 0.1667, 0.4385], ["Si", 0.8333, 0.5, 0.4385], ["Si", 0.0, 0.8333, 0.4385], ["Si", 0.0, 0.3333, 0.4385], ["C", 1.0, 0.5, 0.4247], ["C", 0.1667, 0.8333, 0.4247], ["C", 0.0, 0.0, 0.4247], ["C", 0.1667, 0.3333, 0.4247], ["C", 0.3333, 0.6667, 0.4247], ["C", 0.3333, 0.1667, 0.4247], ["C", 0.5, 0.5, 0.4247], ["C", 0.6667, 0.8333, 0.4247], ["C", 0.5, 1.0, 0.4247], ["C", 0.6667, 0.3333, 0.4247], ["C", 0.8333, 0.6667, 0.4247], ["C", 0.8333, 0.1667, 0.4247], ["Si", 1.0, 0.5, 0.3829], ["Si", 0.1667, 0.8333, 0.3829], ["Si", 0.0, 0.0, 0.3829], ["Si", 0.1667, 0.3333, 0.3829], ["Si", 0.3333, 0.6667, 0.3829], ["Si", 0.3333, 0.1667, 0.3829], ["Si", 0.5, 0.5, 0.3829], ["Si", 0.6667, 0.8333, 0.3829], ["Si", 0.5, 1.0, 0.3829], ["Si", 0.6667, 0.3333, 0.3829], ["Si", 0.8333, 0.6667, 0.3829], ["Si", 0.8333, 0.1667, 0.3829], ["C", 0.1667, 0.6667, 0.369], ["C", 0.3333, 0.0, 0.369], ["C", 0.1667, 0.1667, 0.369], ["C", 0.3333, 0.5, 0.369], ["C", 0.5, 0.8333, 0.369], ["C", 0.5, 0.3333, 0.369], ["C", 0.6667, 0.6667, 0.369], ["C", 0.8333, 0.0, 0.369], ["C", 0.6667, 0.1667, 0.369], ["C", 0.8333, 0.5, 0.369], ["C", 0.0, 0.8333, 0.369], ["C", 0.0, 0.3333, 0.369], ["H", 0.1667, 0.6667, 0.3453], ["H", 0.3333, 0.0, 0.3453], ["H", 0.1667, 0.1667, 0.3453], ["H", 0.3333, 0.5, 0.3453], ["H", 0.5, 0.8333, 0.3453], ["H", 0.5, 0.3333, 0.3453], ["H", 0.6667, 0.6667, 0.3453], ["H", 0.8333, 0.0, 0.3453], ["H", 0.6667, 0.1667, 0.3453], ["H", 0.8333, 0.5, 0.3453], ["H", 0.0, 0.8333, 0.3453], ["H", 0.0, 0.3333, 0.3453], ["Si", 0.9988, 0.4998, 0.0002], ["Si", 0.1652, 0.8331, 0.9998], ["Si", 0.998, 0.9998, 0.0003], ["Si", 0.1634, 0.3315, 0.9991], ["Si", 0.3364, 0.6743, 0.9991], ["Si", 0.3276, 0.1629, 0.9984], ["Si", 0.496, 0.499, 0.9989], ["Si", 0.6646, 0.8323, 0.0], ["Si", 0.5021, 0.0037, 0.0018], ["Si", 0.6653, 0.3339, 0.0013], ["Si", 0.83, 0.663, 0.0012], ["Si", 0.8374, 0.1733, 0.0003], ["C", 0.1659, 0.667, 0.013], ["C", 0.3328, 0.9995, 0.0137], ["C", 0.1652, 0.167, 0.0141], ["C", 0.3312, 0.5018, 0.0123], ["C", 0.5023, 0.8363, 0.0144], ["C", 0.4962, 0.3317, 0.0126], ["C", 0.6649, 0.6669, 0.0139], ["C", 0.831, 0.0014, 0.0126], ["C", 0.6687, 0.1695, 0.0146], ["C", 0.8327, 0.4995, 0.0146], ["C", 0.9975, 0.8313, 0.0139], ["C", 0.0008, 0.3358, 0.0144], ["Si", 0.1665, 0.6665, 0.0553], ["Si", 0.3329, 0.9999, 0.0555], ["Si", 0.1668, 0.167, 0.0553], ["Si", 0.3327, 0.5001, 0.0548], ["Si", 0.5005, 0.8336, 0.0559], ["Si", 0.4985, 0.3326, 0.0551], ["Si", 0.6662, 0.6669, 0.0556], ["Si", 0.8327, 0.0003, 0.0553], ["Si", 0.6674, 0.1672, 0.056], ["Si", 0.8335, 0.4999, 0.056], ["Si", 0.9996, 0.8327, 0.0556], ["Si", 0.0003, 0.3338, 0.0557], ["C", 0.1667, 0.5, 0.0694], ["C", 0.3333, 0.8333, 0.0694], ["C", 0.1667, 1.0, 0.0694], ["C", 0.3333, 0.3333, 0.0694], ["C", 0.5, 0.6667, 0.0694], ["C", 0.5, 0.1667, 0.0694], ["C", 0.6667, 0.5, 0.0694], ["C", 0.8333, 0.8333, 0.0694], ["C", 0.6667, 1.0, 0.0694], ["C", 0.8333, 0.3333, 0.0694], ["C", 0.0, 0.6667, 0.0694], ["C", 0.0, 0.1667, 0.0694], ["Si", 0.1667, 0.5, 0.1112], ["Si", 0.3333, 0.8333, 0.1112], ["Si", 0.1667, 1.0, 0.1112], ["Si", 0.3333, 0.3333, 0.1112], ["Si", 0.5, 0.6667, 0.1112], ["Si", 0.5, 0.1667, 0.1112], ["Si", 0.6667, 0.5, 0.1112], ["Si", 0.8333, 0.8333, 0.1112], ["Si", 0.6667, 1.0, 0.1112], ["Si", 0.8333, 0.3333, 0.1112], ["Si", 0.0, 0.6667, 0.1112], ["Si", 0.0, 0.1667, 0.1112], ["C", 0.1667, 0.6667, 0.1252], ["C", 0.3333, 0.0, 0.1252], ["C", 0.1667, 0.1667, 0.1252], ["C", 0.3333, 0.5, 0.1252], ["C", 0.5, 0.8333, 0.1252], ["C", 0.5, 0.3333, 0.1252], ["C", 0.6667, 0.6667, 0.1252], ["C", 0.8333, 0.0, 0.1252], ["C", 0.6667, 0.1667, 0.1252], ["C", 0.8333, 0.5, 0.1252], ["C", 0.0, 0.8333, 0.1252], ["C", 0.0, 0.3333, 0.1252], ["Si", 0.1667, 0.6667, 0.1669], ["Si", 0.3333, 0.0, 0.1669], ["Si", 0.1667, 0.1667, 0.1669], ["Si", 0.3333, 0.5, 0.1669], ["Si", 0.5, 0.8333, 0.1669], ["Si", 0.5, 0.3333, 0.1669], ["Si", 0.6667, 0.6667, 0.1669], ["Si", 0.8333, 0.0, 0.1669], ["Si", 0.6667, 0.1667, 0.1669], ["Si", 0.8333, 0.5, 0.1669], ["Si", 0.0, 0.8333, 0.1669], ["Si", 0.0, 0.3333, 0.1669], ["C", 1.0, 0.5, 0.1807], ["C", 0.1667, 0.8333, 0.1807], ["C", 0.0, 0.0, 0.1807], ["C", 0.1667, 0.3333, 0.1807], ["C", 0.3333, 0.6667, 0.1807], ["C", 0.3333, 0.1667, 0.1807], ["C", 0.5, 0.5, 0.1807], ["C", 0.6667, 0.8333, 0.1807], ["C", 0.5, 1.0, 0.1807], ["C", 0.6667, 0.3333, 0.1807], ["C", 0.8333, 0.6667, 0.1807], ["C", 0.8333, 0.1667, 0.1807], ["Si", 1.0, 0.5, 0.2225], ["Si", 0.1667, 0.8333, 0.2225], ["Si", 0.0, 0.0, 0.2225], ["Si", 0.1667, 0.3333, 0.2225], ["Si", 0.3333, 0.6667, 0.2225], ["Si", 0.3333, 0.1667, 0.2225], ["Si", 0.5, 0.5, 0.2225], ["Si", 0.6667, 0.8333, 0.2225], ["Si", 0.5, 1.0, 0.2225], ["Si", 0.6667, 0.3333, 0.2225], ["Si", 0.8333, 0.6667, 0.2225], ["Si", 0.8333, 0.1667, 0.2225], ["C", 0.1667, 0.6667, 0.2364], ["C", 0.3333, 0.0, 0.2364], ["C", 0.1667, 0.1667, 0.2364], ["C", 0.3333, 0.5, 0.2364], ["C", 0.5, 0.8333, 0.2364], ["C", 0.5, 0.3333, 0.2364], ["C", 0.6667, 0.6667, 0.2364], ["C", 0.8333, 0.0, 0.2364], ["C", 0.6667, 0.1667, 0.2364], ["C", 0.8333, 0.5, 0.2364], ["C", 0.0, 0.8333, 0.2364], ["C", 0.0, 0.3333, 0.2364], ["H", 0.1667, 0.6667, 0.2601], ["H", 0.3333, 0.0, 0.2601], ["H", 0.1667, 0.1667, 0.2601], ["H", 0.3333, 0.5, 0.2601], ["H", 0.5, 0.8333, 0.2601], ["H", 0.5, 0.3333, 0.2601], ["H", 0.6667, 0.6667, 0.2601], ["H", 0.8333, 0.0, 0.2601], ["H", 0.6667, 0.1667, 0.2601], ["H", 0.8333, 0.5, 0.2601], ["H", 0.0, 0.8333, 0.2601], ["H", 0.0, 0.3333, 0.2601], ["Al", 0.2398, 0.314, 0.8232], ["O", 0.3236, 0.8772, 0.7585], ["O", 0.3403, 0.9961, 0.6855], ["Al", 0.735, 0.994, 0.7724], ["Al", 0.3113, 0.8861, 0.8543], ["Al", 0.1466, 0.4861, 0.7052], ["La", 0.7085, 0.3572, 0.785], ["O", 0.9142, 0.1137, 0.7533], ["O", 0.3218, 0.4478, 0.7967], ["O", 0.7274, 0.7159, 0.7083], ["La", 0.9094, 0.7433, 0.8762], ["O", 0.5067, 0.5113, 0.9633], ["O", 0.4206, 0.7838, 0.9112], ["O", 0.4918, 0.5661, 0.7518], ["La", 0.4536, 0.7631, 0.7347], ["O", 0.1598, 0.8401, 0.9633], ["O", 0.6812, 0.6339, 0.9106], ["La", 0.5759, 0.6778, 0.8102], ["O", 0.9703, 0.3227, 0.6976], ["O", 0.4227, 0.5563, 0.882], ["Al", 0.7661, 0.0517, 0.8917], ["Al", 0.6787, 0.6323, 0.7449], ["O", 0.0229, 0.0162, 0.6426], ["Al", 0.3881, 0.2081, 0.873], ["O", 0.0943, 0.9619, 0.9115], ["O", 0.164, 0.7982, 0.6428], ["Al", 0.6595, 0.6538, 0.9477], ["Al", 0.7706, 0.1663, 0.8274], ["O", 0.7773, 0.3281, 0.9181], ["O", 0.8037, 0.6339, 0.9646], ["Al", 0.5209, 0.8673, 0.9433], ["O", 0.6499, 0.064, 0.7474], ["O", 0.8948, 0.8324, 0.8217], ["Al", 0.455, 0.9809, 0.791], ["O", 0.4975, 0.0024, 0.6414], ["Al", 0.318, 0.8254, 0.6692], ["O", 0.0425, 0.6855, 0.7946], ["O", 0.3936, 0.7756, 0.8491], ["O", 0.1639, 0.6508, 0.6866], ["O", 0.0079, 0.6624, 0.7358], ["O", 0.8279, 0.3374, 0.7432], ["La", 0.4746, 0.1305, 0.7262], ["Al", 0.8339, 0.4905, 0.9433], ["O", 0.7756, 0.0182, 0.6998], ["O", 0.7485, 0.625, 0.7814], ["O", 0.8203, 0.0441, 0.8108], ["O", 0.6777, 0.8789, 0.8755], ["Al", 0.0669, 0.0801, 0.7506], ["O", 0.1374, 0.7496, 0.8668], ["O", 0.143, 0.3206, 0.9637], ["O", 0.6093, 0.1243, 0.8104], ["O", 0.018, 0.9969, 0.715], ["O", 0.6806, 0.332, 0.9648], ["Al", 0.6832, 0.1786, 0.9448], ["Al", 0.8374, 0.3165, 0.6669], ["O", 0.6614, 0.1705, 0.6851], ["Al", 0.8285, 0.1814, 0.7251], ["O", 0.0604, 0.9125, 0.7683], ["O", 0.3049, 0.138, 0.963], ["O", 0.9825, 0.4741, 0.6407], ["Al", 0.0117, 0.6306, 0.6619], ["Al", 0.3234, 0.5078, 0.6538], ["La", 0.6461, 0.5136, 0.6773], ["O", 0.1336, 0.1323, 0.8064], ["O", 0.1263, 0.432, 0.9111], ["Al", 0.7419, 0.3418, 0.8803], ["O", 0.1819, 0.3417, 0.6398], ["Al", 0.0118, 0.2886, 0.9376], ["O", 0.6569, 0.3198, 0.6417], ["Al", 0.5745, 0.5258, 0.8817], ["Al", 0.827, 0.9024, 0.7161], ["O", 0.7609, 0.1855, 0.8666], ["Al", 0.0753, 0.098, 0.8951], ["Al", 0.927, 0.7596, 0.7911], ["O", 0.4804, 0.506, 0.6408], ["O", 0.3086, 0.9522, 0.8174], ["La", 0.1804, 0.1582, 0.6772], ["O", 0.7322, 0.8394, 0.7539], ["O", 0.4809, 0.8528, 0.6881], ["O", 0.5416, 0.867, 0.7874], ["O", 0.257, 0.2507, 0.8911], ["O", 0.5288, 0.0179, 0.9654], ["O", 0.6489, 0.8128, 0.9619], ["O", 0.8812, 0.338, 0.8118], ["Al", 0.4905, 0.7588, 0.8787], ["O", 0.9929, 0.0349, 0.8618], ["O", 0.8572, 0.4931, 0.8595], ["Al", 0.2406, 0.4112, 0.8859], ["O", 0.1685, 0.3805, 0.8496], ["O", 0.4694, 0.2765, 0.689], ["O", 0.3317, 0.6675, 0.6404], ["O", 0.2294, 0.2452, 0.7458], ["O", 0.3734, 0.0424, 0.8753], ["O", 0.6523, 0.6048, 0.8484], ["Al", 0.9607, 0.0159, 0.8248], ["Al", 0.4897, 0.1565, 0.6619], ["O", 0.6542, 0.0319, 0.9216], ["O", 0.5668, 0.3501, 0.8822], ["O", 0.8456, 0.1977, 0.9633], ["O", 0.3478, 0.1623, 0.6397], ["O", 0.6893, 0.4754, 0.733], ["O", 0.8644, 0.6557, 0.6433], ["O", 0.9472, 0.1431, 0.9104], ["O", 0.8183, 0.1695, 0.6427], ["O", 0.3563, 0.7171, 0.964], ["O", 0.8627, 0.4908, 0.686], ["Al", 0.3046, 0.428, 0.757], ["O", 0.9985, 0.9908, 0.9649], ["Al", 0.8648, 0.4991, 0.7252], ["Al", 0.1459, 0.9894, 0.9484], ["Al", 0.3004, 0.1093, 0.8067], ["O", 0.431, 0.155, 0.7784], ["O", 0.2921, 0.4689, 0.6905], ["La", 0.1698, 0.6773, 0.9244], ["La", 0.0678, 0.5444, 0.8339], ["Al", 0.6523, 0.9906, 0.6687], ["O", 0.3609, 0.2488, 0.8353], ["Al", 0.1313, 0.7838, 0.7605], ["O", 0.9871, 0.4981, 0.9634], ["O", 0.2208, 0.524, 0.7417], ["O", 0.666, 0.8641, 0.6435], ["O", 0.9358, 0.6187, 0.9162]]}, "definitions": "The barrier for holes is the channel's valence edge less the insulator's, and that for electrons is the insulator's conduction edge less the channel's. By our own rule, the glass's valence edge passes over one filled level for every 20 anions, which in oxides usually puts it 0.2 to 0.7 eV under the highest, and with nitrogen can put it further. Its conduction edge passes over up to as many empty levels that are spread over fewer than ten atoms.", "run_times": ["r²SCAN and HSE06 on the channel's crystal (8 atoms): 8 s on 16 vCPUs (Intel Xeon).", "melt, quench and vibrations of the glass with PET-MAD, 6 runs (115 atoms): 1,783 to 2,730 s each on 4 vCPUs (AMD EPYC).", "r²SCAN relaxation of the glass in the DFT code, 6 runs (115 atoms): 101 to 402 s each on 16 vCPUs (AMD EPYC, Intel Xeon).", "levels of the glass in the DFT code, once with HSE06 and twice with dielectric-dependent PBE0, 6 runs (115 atoms): 206 to 384 s each on 16 vCPUs (AMD EPYC, Intel Xeon).", "melt and quench of the insulator on the channel with PET-MAD, 10 runs (290 atoms): 1,241 to 2,202 s each on 16 vCPUs (AMD EPYC).", "r²SCAN relaxation of the stack in the DFT code, 10 runs (386 atoms): 205 to 325 s each on 16 vCPUs (AMD EPYC, Intel Xeon)."]}